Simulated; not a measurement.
{"formula": "InAlSb2", "space_group": "I-42d", "property": "effective masses", "method": {"name": "r²SCAN+rVV10 without spin–orbit coupling or phonons, as the bare bands' conductivity masses, averaged over each edge's carriers at 300 K", "program": "The DFT code and BoltzTraP2 26.3.1", "known_error": "In our tests against HSE06 with spin–orbit coupling, r²SCAN's mean masses were 8% off for the electrons of 12 semiconductors and 13% off for the holes of nine, which were mostly too light."}, "notes": ["A carrier's mass is the harmonic mean over directions.", "The distance to the next band is the least at one k-point, among the states within 0.1 eV of the edge.", "Spin–orbit coupling on its heavy atoms can change the masses markedly.", "The remaining notes are on the crystal's structure and ground state.", "Without spin–orbit coupling, a narrow gap in r²SCAN+rVV10 of a compound of Sb, Te, Hg or Tl can be too wide as well as too narrow.", "With spin–orbit coupling a gap in r²SCAN+rVV10 is usually too narrow, so it needn't be nearer the real one than the gap without."], "values": {"electron_mass_mₑ": 0.1, "electron_masses_by_direction_mₑ": {"in the ab plane": 0.099, "along c": 0.1}, "electron_density_of_states_mass_mₑ": 0.1, "effective_density_of_conduction_states_at_300_K_per_cm3": 8.4e+17, "conduction_bottom_at": "Γ", "distance_to_the_next_conduction_band_eV": 0.0, "hole_mass_mₑ": 0.37, "hole_masses_by_direction_mₑ": {"in the ab plane": 0.37, "along c": 0.36}, "hole_density_of_states_mass_mₑ": 0.99, "effective_density_of_valence_states_at_300_K_per_cm3": 2.5e+19, "valence_top_at": "Γ", "distance_to_the_next_valence_band_eV": 0.0}, "structure": {"cell": {"a": 6.335, "c": 12.638}, "sites": [["In", "4a", 0, 0, 0], ["Al", "4b", 0, 0, 0.5], ["Sb", "8d", 0.271, 0.25, 0.125]], "relaxed_in": "r²SCAN+rVV10", "starting_structure": "a calculated one from the Alexandria database"}, "ground_state": {"method": "r²SCAN+rVV10", "program": "dft", "energy_above_hull_meV_per_atom": 0, "magnetic_order": "none"}, "run_times": {"this_property": ["r²SCAN+rVV10 single point with band energies (8 atoms, 36 k-points, bands at 27 k-points): 22 s on 4 vCPUs (AMD EPYC).", "r²SCAN+rVV10 single point with band energies, 5 runs (8 atoms, 36 k-points): from 11 s (bands at 132 k-points) to 38 s (bands at 320 k-points) on 16 vCPUs (AMD EPYC), summing to 1.8 min.", "BoltzTraP2, band interpolation and Boltzmann transport (8 atoms, 7 bands, 635 irreducible k-points): 15 s on 4 vCPUs (AMD EPYC).", "Together these used 31 vCPU-minutes."]}}